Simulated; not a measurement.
{"formula": "CeAg2S3", "space_group": "Cmmm", "property": "orbital make-up of the electronic states", "method": {"name": "r²SCAN, with Löwdin's projections of the states", "program": "our DFT code", "known_error": "In our tests on 61 crystals, our DFT code and VASP agreed within 0.05 eV on a centre and 1 point on a share nine times in ten, but another choice of orbitals often changes a share by 10 to 60% of itself, and typically moves a centre by 0.1 eV, or by 0.3 for an early metal's d and 0.7 for a metal's p."}, "notes": ["Our DFT code projects the states on free atoms' orbitals, made orthogonal by Löwdin's method, and our own script averages over energy, so counts and shares are approximate.", "A shell's centre is the mean energy of the middle 80% of its filled states, over all its element's atoms, and its marks are the means around their 10% and 90% points. Its count includes its share of the bonds, so a formally empty shell has one too.", "Energies are from the valence-band top, and states are counted down to −12 eV, or −17 for Ce 5d and S 3p. A shell may have gaps between its marks, so its centre is a mean and needn't be a level. Weight in a distant band can pull a mark far out, and the centre too.", "The shares of the highest filled and the lowest empty state are means over any states that are degenerate with them. Those within 0.3 eV can differ, since a flatter band nearby can outweigh that state.", "The rest of the states lies in shells that aren't named, such as most elements' outer s, or in no orbital, as between the atoms. Most metals' empty p shells aren't projected on, so their neighbours' counts and shares take in part of that weight.", "The d shell of Ce is wide enough to take in part of the neighbours' states, so its weight in the filled states can be too high.", "These states are calculated without spin–orbit coupling, which would split Ce 4f.", "The remaining notes are on the crystal's structure and ground state.", "r²SCAN leaves the 4f electron of trivalent Ce at the Fermi level, which can make an insulator a metal. A partly filled 4f shell has several states in r²SCAN, and a calculation can end in one that is up to 0.1 eV per atom above the lowest.", "r²SCAN puts Cu's and Ag's filled d levels too high, so such a compound's gap is typically 0.6 to 1.1 eV too narrow, and can close."], "structure": {"cell": {"a": 5.507, "b": 11.962, "c": 4.19}, "sites": [["Ag", "4i", 0, 0.1357, 0], ["Ce", "2c", 0.5, 0, 0.5], ["S", "2d", 0, 0, 0.5], ["S", "4i", 0, 0.3514, 0]], "relaxed_in": "r²SCAN", "starting_structure": "a calculated one, made by putting other elements into a structure from the Materials Project or the Crystallography Open Database and relaxing it with the learned potential PET-OMat"}, "values": {"filled_shells": {"Ag 4d": {"electrons_per_atom": 9.8, "centre_eV": -3.93, "lower_mark_eV": -5.1, "upper_mark_eV": -2.1}, "Ce 5d": {"electrons_per_atom": 2.1, "centre_eV": null, "lower_mark_eV": null, "upper_mark_eV": -2.0}, "Ce 4f": {"electrons_per_atom": 1.1, "centre_eV": -1.64, "lower_mark_eV": -3.1, "upper_mark_eV": -0.6}, "S 3p": {"electrons_per_atom": 4.7, "centre_eV": -3.3, "lower_mark_eV": -5.3, "upper_mark_eV": -1.3}}, "shares_within_0.3_eV_of_the_valence_band_top_percent": {"S 3p": 54, "Ag 4d": 23, "Ce 4f": 19, "Ce 5d": 2, "the rest": 2}, "shares_within_0.3_eV_of_the_conduction_band_bottom_percent": {"Ce 4f": 96, "S 3p": 2, "Ce 5d": 1, "Ag 4d": 1, "the rest": 1}, "shares_of_the_highest_filled_state_percent": {"S 3p": 66, "Ag 4d": 28, "Ce 5d": 4, "the rest": 2}, "shares_of_the_lowest_empty_state_percent": {"Ce 4f": 98, "the rest": 2}}, "ground_state": {"method": "r²SCAN", "program": "our DFT code", "energy_above_hull_meV_per_atom": 25, "magnetic_order": "none"}, "notes_on_the_results": {"notes": ["Part of Ce 5d lies far down, among the s bands, which pull its lower mark down to −13.0 eV, and can pull its centre too, which comes out at −4.82 eV, so neither is given as a value."]}, "run_times": {"this_property": ["Our DFT code, r²SCAN single point with density of states (6 atoms, 252 k-points, 1,573-point k-mesh for the density of states): 13 s on 16 vCPUs (Intel Xeon)."]}}